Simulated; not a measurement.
{"formula": "MgZn2Ga7", "space_group": "Cmmm", "property": "plasma frequency and Fermi velocity", "method": {"name": "r²SCAN", "program": "The DFT code and BoltzTraP2 26.3.1", "known_error": "In our tests on 28 metals, its plasma frequencies missed the measured ones by 13% in the median and were mostly too high, most of all in the magnets Fe and FeSn, at 1.7 and 2.6 times the measured."}, "notes": ["BoltzTraP2 interpolated the bands from 3408 irreducible k-points. The sums over the Fermi surface are at 300 K, without spin–orbit coupling. The plasma frequency is Drude's, unscreened. All electrons are taken to have one mean free path λ, which isn't calculated. Correlations that make electrons heavier are left out."], "structure": {"cell": {"a": 8.445, "b": 15.035, "c": 2.963}, "sites": [["Mg", "2a", 0, 0, 0], ["Zn", "4j", 0, 0.3249, 0.5], ["Ga", "2c", 0.5, 0, 0.5], ["Ga", "4i", 0, 0.1861, 0], ["Ga", "8q", 0.2302, 0.0988, 0.5]], "relaxed_in": "r²SCAN", "starting_structure": "a calculated one from the Alexandria database"}, "values": {"plasma_frequency_eV": 6.27, "rms_fermi_velocity_1e5_m_per_s": 9.7, "resistivity_times_mean_free_path_1e-16_ohm_m2": 13.1, "lowest_plasma_frequency_eV": 5.07, "highest_plasma_frequency_eV": 7.53, "resistivity_times_mean_free_path_along_best_axis_1e-16_ohm_m2": 9.94, "resistivity_times_mean_free_path_along_worst_axis_1e-16_ohm_m2": 18.2}, "ground_state": {"method": "r²SCAN", "program": "dft", "energy_above_hull_meV_per_atom": 128, "magnetic_order": "none"}, "notes_on_the_results": {"notes": ["The plasma frequency is 7.53 eV along c, 5.96 along a and 5.07 along b, with a root mean square of 6.27. On their own k-mesh, these sums have 0.30 states per eV and atom at the Fermi level.", "The resistivity times λ is 9.94 × 10⁻¹⁶ Ω m² along c, 13.8 along a and 18.2 along b, with a harmonic mean of 13.1."]}, "run_times": {"this_property": ["r²SCAN single point with band energies, 10 runs (10 atoms, 240 k-points): from 7 s (bands at 80 k-points) to 45 s (bands at 1,704 k-points) on 16 vCPUs, summing to 3.0 min.", "BoltzTraP2, band interpolation and Boltzmann transport, 4 runs (10 atoms, 6 bands): from 12 s (80 irreducible k-points) to 21 s (1,312 irreducible k-points) on 4 vCPUs (AMD EPYC), summing to 57 s.", "BoltzTraP2, band interpolation and Boltzmann transport (10 atoms, 6 bands, 3,408 irreducible k-points): 44 s on 32 vCPUs (Intel Xeon).", "Together these used 75 vCPU-minutes."]}}